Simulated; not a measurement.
{"formula": "CaCuCmO3Cl", "space_group": "P4/nmm", "property": "band gap", "method": {"name": "HSE06, without phonons or spin–orbit coupling", "program": "dft", "known_error": "We have no test on such magnets, and in our tests on four magnetic dioxides of actinides HSE06 missed the measured gap by 0.3 eV on average."}, "notes": ["Whether the gap is direct is judged in the zone of the magnetic cell, which is twice as large as the crystal's primitive cell and folds its bands.", "Excitations within a partly filled d shell can absorb light far below this gap.", "HSE06 with spin–orbit coupling isn't set up here for magnets.", "The remaining notes are on the crystal's structure and ground state.", "Nearly all the compounds of Cm from which the hull is built are copies of like elements' compounds, so a missing competing phase is likelier than usual.", "r²SCAN binds monovalent Cu in oxides too weakly against divalent Cu and the metal, by about 0.1 eV for each Cu atom in our test against measurement. So it makes Cu₂O unstable against CuO and Cu, though the real one is stable. r²SCAN binds monovalent Cu in halides too weakly against divalent Cu and the metal, by 0.3 to 0.5 eV for each Cu atom in our tests against measurement. So it makes the real CuCl, CuBr and CuI unstable, and halides with less Cu too stable.", "The ground state's band edges weren't searched for again with spin–orbit coupling, so its gap with that may be too wide. The ground state's two gaps alone don't show whether spin–orbit coupling has inverted the bands.", "r²SCAN can choose the wrong magnetic order, or give one to a crystal that really has none."], "structure": {"origin_choice": 2, "cell": {"a": 3.891, "c": 13.596}, "sites": [["Ca", "2c", 0.25, 0.25, 0.3382], ["Cu", "2c", 0.25, 0.25, 0.7757], ["Cm", "2c", 0.25, 0.25, 0.0911], ["O", "2a", 0.75, 0.25, 0], ["O", "4f", 0.75, 0.25, 0.2271], ["Cl", "2c", 0.25, 0.25, 0.5756]], "relaxed_in": "r²SCAN", "starting_structure": "a guess, made by putting other elements into another crystal's structure, with its cell estimated from like compounds, by learned potentials and a fit to DFT's volumes"}, "values": {"band_gap_eV": 2.53, "gap_type": "indirect", "least_direct_gap_eV": 2.95, "band_gap_with_spin_orbit_eV": null}, "ground_state": {"method": "r²SCAN", "program": "dft", "energy_above_hull_meV_per_atom": 11, "band_gap_eV": 0.34, "band_gap_with_spin_orbit_eV": 0.08, "magnetic_order": "antiferromagnetic"}, "run_times": {"this_property": ["HSE06 single point with band energies (28 atoms, 18 k-points, bands at 6 k-points, spin-polarised): 5.3 min on 16 vCPUs (AMD EPYC)."]}}